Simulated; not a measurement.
{"formula": "Co(NH3)2Cl2", "space_group": "C2/m", "property": "refractive index and optical absorption", "method": {"name": "r²SCAN+U+rVV10 by independent particles, moved to HSE06's gap, without excitons, local fields, phonons or spin–orbit coupling", "program": "dft", "known_error": "We have no test on magnets, and in our tests on 54 other crystals with direct gaps over 1.2 eV, it missed the refractive index measured below the gap by 3% on average."}, "notes": ["In a magnet one shift for all transitions is crude, and those within an ion's own shell, which colour many such crystals, are missing. Local fields would lower the index and the absorption most for light polarised perpendicular to its chains.", "The onsets share the error of HSE06's gap. In our tests on 44 magnetic insulators of 3d metals, HSE06 missed the measured gap, mostly an edge of absorption, by 0.7 eV on average, and was usually too wide.", "The remaining notes are on the crystal's structure and ground state.", "In our tests on oxides, the gap in r²SCAN with a U missed measured ones by 0.5 eV on average, and was about as often too wide as too narrow.", "r²SCAN+U+rVV10 can choose the wrong magnetic order, or give one to a crystal that really has none.", "With a U, an order of the d orbitals can distort a crystal far more than it really does."], "caution": "The crystal's structure or ground state is in some doubt; see the notes after the results.", "values": {"refractive_index_at_long_wavelengths": 1.71, "electronic_permittivity": 2.93, "refractive_index_at_589_nm": 1.73, "refractive_index_at_589_nm_by_polarisation": {"along c": 1.69, "perpendicular to the bc plane": 1.75, "along b": 1.76}, "birefringence_at_long_wavelengths": 0.069, "birefringence_at_589_nm": 0.075, "abbe_number": 45, "onset_of_direct_absorption_at_1_per_μm_eV": 5.04, "onset_above_band_gap_eV": 0.61, "onset_of_direct_absorption_at_10_per_μm_eV": 5.58, "direct_absorption_at_589_nm_per_μm": 0, "efficiency_of_an_ideal_solar_cell_0.5_μm_thick_by_direct_absorption_percent": 0.0}, "structure": {"cell": {"a": 11.181, "b": 7.393, "c": 7.931, "beta": 134.55}, "sites": [["Co", "4i", 0.2461, 0, 0.495], ["N", "4i", 0.2326, 0, 0.22], ["N", "4i", 0.2352, 0, 0.747], ["H", "4i", 0.3471, 0, 0.276], ["H", "4i", 0.3502, 0, 0.9168], ["H", "8j", 0.1691, 0.1094, 0.1118], ["H", "8j", 0.1721, 0.1094, 0.7304], ["Cl", "8j", 0.0342, 0.259, 0.2827]], "relaxed_in": "r²SCAN+U+rVV10 (U = 2.3 eV on Co)", "starting_structure": "a measured one, of the deuterated compound, from the Crystallography Open Database"}, "ground_state": {"method": "r²SCAN+U+rVV10", "program": "dft", "energy_above_hull_meV_per_atom": 0, "magnetic_order": "antiferromagnetic"}, "notes_on_the_results": {"notes": ["Every transition is moved up by 1.14 eV, which makes the least direct gap 4.49 eV, as in HSE06. The band gap in HSE06 is 4.43 eV, and without phonons nothing is absorbed between the two.", "The transition across r²SCAN+U+rVV10's least direct gap is forbidden or nearly so: its Kane energy 2|p|²/m is under 0.01 eV. The first transition at that point whose mean Kane energy is 1 eV or more lies 2.86 eV higher.", "Direct absorption that is under 1 per μm, but can still matter in a thick piece, begins at the least direct gap of 4.49 eV.", "Some polarisation reaches 1 per μm at 4.99 eV, and at 5.09 eV all of them do, a spread of 0.10 eV. The first polarisation lies at 34° from a and the last at 13° from c, 88° apart.", "Up to 11 eV, the mean ε₂, smoothed, has peaks of 0.51 at 5.6 eV, 1.8 at 6.8 eV and 2.4 at 7.9 eV.", "The remaining notes are on the crystal's structure and ground state.", "The crystal's structure is within 0.1 Å of space group Imma.", "The crystal's relaxation began in space group Imma with 22 atoms in the primitive cell, and didn't keep that symmetry.", "The lowest calculated mixture of competing phases rests on the fitted energy of Co, with which that metal's compounds are usually off by 0.1 eV for each of its atoms, and seldom by over 0.3. Alloys and other metal-rich compounds of Co are left out in r²SCAN+U+rVV10, and one of them might lower the mixture."]}, "run_times": {"this_property": ["HSE06 single point with band energies (44 atoms, 16 k-points, bands at 6 k-points, spin-polarised): 83 s on 16 vCPUs (AMD EPYC).", "r²SCAN+U+rVV10 single point with independent-particle optics, 2 runs (44 atoms, 90 k-points, spin-polarised): 47 s (1 k-point for the optics, 83 empty bands) and 34 min (131 empty bands) on 16 vCPUs (AMD EPYC).", "Together these used 9.7 vCPU-hours."]}}